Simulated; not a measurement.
{"film": "amorphous In–Ga–Zn oxide (In:Ga:Zn = 1:2:1)", "defect": "two H in an oxygen vacancy", "method": "Plane-wave PAW DFT in VASP 6.6.1, with the potentials In_d, Ga_d_GW, Zn, O and H, at 450 eV, in a periodic amorphous cell of about 72 metal atoms, made self-consistent at the one k-point (¼, ¼, ¼). Each run begins with a rough one in PBEsol, which in a charged cell gives a BRMIX warning, as it starts from neutral atoms. Every run is a single point at a structure that r²SCAN relaxed in our DFT code, in a cell that a learned potential had quenched. A defect's structure is a minimum from a search about one site. It needn't be the lowest there, nor its charge the stable one. The cell has one defect for about 100 O, and a uniform background cancels any charge. Its O are matched to the perfect film's by the least movement, which also names any vacant site, and a distance from the defect is from the nearest of that site and its H. r²SCAN and LAK are meta-GGAs, and HSE06 is a screened hybrid. A quadrupole coupling, as NMR sees it, is C_Q = eQV_zz/h, where V_zz is the largest principal value in size of the electric field gradient at the nucleus, with the atoms at rest and no spin. η is that tensor's asymmetry, from 0 to 1, and near 1 the sign of C_Q means little. Q is 2.85783 for ²H, −25.58 for ¹⁷O, 772 for ¹¹⁵In, 107 for ⁷¹Ga and 122 for ⁶⁷Zn, in mb (Pyykkö, Mol. Phys. 116, 1328, 2018), the last good to 8%. The cores are frozen, so their polarisation is left out. The atoms described are any H, any hydroxyl's O, the nearest metal to any H on metal and, where electrons are trapped, the nearby metal or pair of metals whose spheres gain most s electrons in r²SCAN. Beside an H, those must also match the metals that hold the electrons in our DFT code. If that leaves no O or no metal, the most changed one is added, which is that within 4 Å whose 1s level the defect moves most, up or down. In, Ga and Zn count as bonded to O within 2.65, 2.35 and 2.5 Å, and to H within 2.45, 2.2 and 2.25, and H to O within 1.3.", "film's_making": "The film is modelled by 8 cubic, periodic and stoichiometric cells of 171 atoms, with no surface and no hydrogen of their own. A learned potential cooled each from a melt, at 10 K/ps from 1,900 to 700 K, at no pressure. r²SCAN relaxed the cells to zero pressure, though a cube keeps a shear stress of about 1 GPa, and aged them: it put a vacancy (neutral, and +2) or a proton at each O, or a hydride beside each metal atom, relaxed, undid that and relaxed again, and kept any form that was over 0.04 eV lower with no O–O or metal–metal bond. A wider search can still find lower ones. A sputtered or ALD film isn't made so, and its structure may differ.", "known_errors": "Against PySCF's r²SCAN with all electrons in 11 small molecules, the gradients at In, Ga and Zn were on average 10 to 12% too small with the usual potentials, and 2 to 4% with semicore ones, which free the next s and p shells. With either they were about 4% too small at O, and 3% too large at H. In four cells of amorphous InGaZnO₄, semicore potentials raised In's by 10%, Ga's by 9% and Zn's by 4%. No value here is corrected for that. In five defects' cells with the usual potentials, a cutoff of 600 eV or four k-points moved an element's in r²SCAN by under 1% on average. No larger cell was tried, and no second code has repeated a film.", "lab_check": "Against seven measured couplings of Zn, Ga and O in crystalline oxides and hydroxides, r²SCAN's median miss was 20%, which misses our bar of 15%, LAK's 20% and HSE06's 18%. r²SCAN's were 20 to 26% too small at three Ga, 43% at the one Zn, and up to 17% too large at three O. With semicore potentials, which we tried afterwards, its median miss was 18%. We found none at In or H, or in a film.", "series": "Quadrupole couplings: pairs of H in oxygen vacancies in amorphous In–Ga–Zn oxide (In:Ga:Zn = 1:2:1)", "cell": {"name": "cell 2, site 126", "atoms_with_no_defect": "In18 Ga36 Zn18 O99", "side_Å": 12.88, "film's_density_g/cm³": 5.66}, "charge": "+2", "hydrogen_is": "one H on metal and a hydroxyl", "metals_about_the_vacant_site_in_the_perfect_film": "In2GaZn", "atoms_within_4_Å_of_the_defect_or_described_below,_by_their_numbers_in_this_cell,_xyz_in_Å": "the vacant site: 1.71 -1.89 3.92; H 170: 0.00 0.00 0.00; H 171: 0.28 -0.25 3.50; O 91: 0.43 -0.19 2.54; O 124: 2.13 -1.50 5.49; In 11: 0.07 -1.71 0.43; Zn 64: 3.62 -2.14 4.39; Ga 38: -1.92 0.47 -0.59; Ga 19: 0.54 -2.41 5.54; O 123: -0.75 -1.00 5.48; O 105: 0.19 -3.69 4.24; O 130: -1.30 2.02 0.24; O 94: 3.29 -3.72 3.36; In 2: 1.50 -3.92 2.48; O 117: 1.73 1.76 0.73; O 85: 1.03 1.10 5.56; Zn 65: 1.67 1.59 -1.16; O 162: -2.14 -1.49 -0.20; In 12: -0.11 1.87 1.94; O 151: -1.30 0.42 -2.36; In 16: 2.48 0.13 1.92; O 84: 3.93 -0.43 3.26; O 169: 1.57 0.06 -2.27; O 79: 2.11 -1.97 1.17; O 109: -1.66 1.84 3.34; O 155: 0.09 -2.58 -1.50; O 83: 1.81 2.36 3.09; Ga 47: 2.45 0.13 6.25; Ga 50: -0.59 0.68 6.41; In 7: 0.05 -1.18 -3.17; Ga 32: -2.47 -1.55 5.07; O 136: -0.25 -3.43 1.52; Ga 33: 1.38 2.78 4.83; O 97: 2.94 -4.10 -6.42; O 139: 0.66 2.79 -2.37; O 129: -2.58 -2.70 3.67; O 167: 0.37 -3.20 -5.69; Ga 18: -0.38 1.69 -3.40; O 120: 5.03 -2.30 5.76; Ga 29: -3.33 1.08 3.22; Ga 26: -1.97 -2.90 -1.61; O 133: -3.65 0.76 -1.23; O 142: -3.59 0.42 1.57; O 102: -3.48 -0.08 4.68; Ga 31: -1.51 -3.91 2.74", "about_this_form": ["The perfect film here is a lower form of the cell, to which the search for this defect led."], "nuclei": [{"nucleus": "²H of atom 170", "is": "an H on metal", "neighbours_(and_how_many_O_each_metal_has)": "In at 1.76 Å (5 O), Ga at 2.06 Å (4 O); nearest O at 2.41 and 2.58 Å", "C_Q_MHz": {"r²SCAN": 0.048, "LAK": 0.05, "HSE06": 0.048}, "η": {"r²SCAN": 0.39, "LAK": 0.39, "HSE06": 0.41}}, {"nucleus": "²H of atom 171", "is": "a hydroxyl's H", "neighbours_(and_how_many_O_each_metal_has)": "nearest O at 0.972 and 2.36 Å; its O has In at 2.17 Å (6 O), In at 2.21 Å (6 O), In at 2.63 Å (5 O)", "C_Q_MHz": {"r²SCAN": 0.282, "LAK": 0.283, "HSE06": 0.284}, "η": {"r²SCAN": 0.02, "LAK": 0.02, "HSE06": 0.02}}, {"nucleus": "¹⁷O of atom 91", "is": "a hydroxyl's O", "neighbours_(and_how_many_O_each_metal_has)": "In at 2.17 Å (6 O), In at 2.21 Å (6 O), In at 2.63 Å (5 O); H at 0.972 Å", "from_the_defect_Å": 0.97, "in_the_perfect_film": "In at 2.03 Å (5 O), In at 2.09 Å (5 O), In at 2.11 Å (6 O)", "moved_from_there_Å": 0.82, "in_the_perfect_film_in_r²SCAN": {"C_Q_MHz": 4.29, "η": 0.79}, "C_Q_MHz": {"r²SCAN": -6.18, "LAK": -6.36, "HSE06": -6.22}, "η": {"r²SCAN": 0.22, "LAK": 0.21, "HSE06": 0.22}}, {"nucleus": "¹¹⁵In of atom 11", "is": "the nearest metal to an H on metal", "neighbours": "O at 2.06, 2.12, 2.18, 2.31 and 2.63 Å; H at 1.76 Å; nearest metal Ga at 3.12 Å", "from_the_defect_Å": 1.76, "in_the_perfect_film": "O at 2.03, 2.06, 2.07, 2.19 and 2.25 Å; nearest metal Ga at 3.08 Å", "moved_from_there_Å": 0.1, "in_the_perfect_film_in_r²SCAN": {"C_Q_MHz": -258, "η": 0.5}, "C_Q_MHz": {"r²SCAN": -346, "LAK": -345, "HSE06": -362}, "η": {"r²SCAN": 0.48, "LAK": 0.46, "HSE06": 0.49}}], "other_atoms_within_4_Å": {"columns": "the atom (and its neighbours), its distance from the defect in Å, C_Q in MHz in the perfect film in r²SCAN, the same here in r²SCAN, LAK and HSE06, and η here in r²SCAN", "rows": ["O 124 (Ga2Zn, was Ga3Zn) 1.68 -3.92 5.86 5.49 6.03 0.65", "Zn 64 (4 O, was 5 O) 1.99 29.2 -14.3 -14.6 -14.9 0.69", "Ga 38 (4 O and 1 H, was 4 O) 2.06 -17.6 -14.1 -14.2 -14.8 0.67", "Ga 19 (4 O, was 5 O) 2.07 -11.1 13.7 13.7 14.1 0.29", "O 123 (Ga3) 2.36 6.30 5.51 5.14 5.71 0.42", "O 105 (In2Ga2) 2.37 -2.44 -3.49 -3.29 -3.60 0.70", "O 130 (InGaZn) 2.41 -5.58 5.54 5.22 5.75 0.87", "O 94 (InZn2, was InGaZn2) 2.49 2.28 4.96 4.64 5.15 0.66", "In 2 (5 O, was 6 O) 2.50 -357 -423 -420 -451 0.38", "O 117 (In2GaZn, was InGaZn) 2.58 4.40 1.75 1.72 1.73 0.82", "O 85 (Ga3) 2.58 5.44 5.35 4.98 5.55 0.04", "Zn 65 (4 O) 2.58 -24.6 -22.0 -22.3 -22.9 0.53", "O 162 (InGa2Zn) 2.62 2.89 2.96 2.83 3.03 0.82", "In 12 (6 O) 2.66 86 164 163 171 0.36", "O 151 (In2Ga2) 2.73 -2.72 -2.51 -2.37 -2.63 0.81", "In 16 (6 O, was 5 O) 2.74 305 -235 -234 -249 0.79", "O 84 (InGaZn, was In2Ga) 2.75 4.92 3.55 3.33 3.69 0.38", "O 169 (InGaZn) 2.76 4.13 4.31 3.99 4.53 0.45", "O 79 (In3Ga) 2.78 -2.49 1.90 1.77 2.06 0.86", "O 109 (In2Ga) 2.86 4.71 4.73 4.42 4.98 0.39", "O 155 (In2GaZn) 2.99 2.30 2.15 2.05 2.23 0.47", "O 83 (In2Ga2, was In2Ga) 3.05 -4.16 -3.46 -3.25 -3.58 0.23", "Ga 47 (4 O) 3.17 -17.1 -21.3 -21.3 -22.2 0.77", "Ga 50 (4 O) 3.18 14.6 14.5 14.7 15.1 0.54", "In 7 (6 O) 3.38 149 -155 -153 -165 0.93", "Ga 32 (4 O) 3.42 10.3 8.6 8.7 8.9 0.61", "O 136 (In2Ga) 3.45 3.97 4.91 4.53 5.15 0.17", "Ga 33 (4 O) 3.49 -19.1 12.8 12.9 13.5 0.75", "O 97 (Ga3, was Ga3Zn) 3.59 2.70 3.78 3.59 3.90 0.67", "O 139 (Ga2Zn) 3.72 5.52 5.49 5.09 5.68 0.52", "O 129 (Ga3) 3.77 4.70 5.02 4.67 5.25 0.70", "O 167 (InGa2) 3.78 4.98 5.55 5.21 5.77 0.08", "Ga 18 (4 O) 3.81 15.8 15.2 15.1 15.9 0.89", "O 120 (Ga2Zn) 3.82 5.36 5.06 4.66 5.28 0.53", "Ga 29 (4 O) 3.85 18.7 17.6 17.6 18.4 0.90", "Ga 26 (5 O) 3.86 -11.7 -12.2 -12.3 -12.6 0.41", "O 133 (In2GaZn, was In2Ga) 3.93 4.04 3.77 3.46 4.03 0.17", "O 142 (InGaZn) 3.94 -3.77 4.67 4.41 4.85 0.65", "O 102 (InGa2) 3.95 5.05 4.84 4.53 5.02 0.40", "Ga 31 (5 O) 3.98 -10.9 14.7 14.9 15.2 0.70"]}, "run_times": ["r²SCAN ground state, with core levels and field gradients, in VASP, 2 runs (171 to 172 atoms): 650 to 672 s each on 16 vCPUs (AMD EPYC, Intel Xeon).", "LAK ground state, with core levels and field gradients, in VASP (172 atoms): 834 s on 16 vCPUs (Intel Xeon).", "HSE06 ground state, with core levels and field gradients, in VASP (172 atoms): 2,908 s on 16 vCPUs (Intel Xeon)."]}